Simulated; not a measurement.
{"formula": "SrRuO4", "space_group": "I4_1/amd", "property": "electric field gradients and quadrupole couplings", "method": {"name": "r²SCAN", "program": "dft", "known_error": "In our tests on 74 crystals, none a known magnet or with a U, 83 quadrupole couplings lay typically 10% from the measured ones, but small ones can be far off, and in four salts with nearly degenerate d orbitals Fe's Mössbauer splittings were mostly 1.6 to 3 times too large."}, "notes": ["The gradients are for atoms at rest. Vzz is the tensor's principal value of largest size. A coupling is the size of eQVzz/h, for the isotope's tabulated quadrupole moment Q (Stone, IAEA, INDC(NDS)-0833, 2021).", "The gradients are those of the magnetic state, whose order, uneven filling of the orbitals or slight distortion can give a site a gradient or an asymmetry that the structure's symmetry forbids. Where it makes a site's atoms differ, the largest is given. An NQR line leaves out the hyperfine field of that order, which would split it.", "The remaining notes are on the crystal's structure and ground state.", "r²SCAN can choose the wrong magnetic order, or give one to a crystal that really has none."], "caution": "The crystal's structure or ground state is in some doubt; see the notes after the results.", "structure": {"origin_choice": 2, "cell": {"a": 7.677, "c": 6.76}, "sites": [["Sr", "4a", 0, 0.75, 0.125], ["Ru", "4b", 0, 0.25, 0.375], ["O", "16h", 0, 0.0707, 0.2106]], "relaxed_in": "r²SCAN", "starting_structure": "a calculated one from the Alexandria database"}, "values": {"sites": {"Sr": {"Vzz_1e21_V_per_m2": 1.06, "asymmetry": 0.0, "isotope": "87Sr", "quadrupole_coupling_size_MHz": 7.79, "highest_NQR_line_MHz": 1.3}, "Ru": {"Vzz_1e21_V_per_m2": -5.54, "asymmetry": 0.0, "isotope": "101Ru", "quadrupole_coupling_size_MHz": 61.6, "highest_NQR_line_MHz": 18.5}, "O": {"Vzz_1e21_V_per_m2": 9.46, "asymmetry": 0.03, "Vzz_axis": "towards a neighbouring Ru", "isotope": "17O", "quadrupole_coupling_size_MHz": 5.86, "highest_NQR_line_MHz": 1.76}}}, "ground_state": {"method": "r²SCAN", "program": "dft", "energy_above_hull_meV_per_atom": 28, "magnetic_order": "antiferromagnetic"}, "notes_on_the_results": {"notes": ["Among the atoms of O, Vzz lies along 4 different directions.", "By Löwdin's projections, O's p orbital along the axis of Vzz holds 1.42 electrons, and the two across it 1.69 each on average. These counts move charge from anions to cations, so they compare only between sites with like neighbours, and to about 0.03 electron. In our tests such counts followed large changes of a gradient, but not always those of about 10%.", "The remaining notes are on the crystal's structure and ground state.", "The crystal lies 28 meV per atom above another structure of this formula, one from our own calculations in space group I4_1/a.", "Without a U, the gap in r²SCAN of a compound with moments on an open d shell can be several times too narrow.", "The ground state leaves out spin–orbit coupling, which is strong on Ru, and can change or remove the moments, and with them the order and any gap."]}, "run_times": {"this_property": ["r²SCAN single point with electric field gradients (12 atoms, 192 k-points, spin-polarised): 46 s on 4 vCPUs (AMD EPYC).", "r²SCAN single point (12 atoms, 192 k-points, spin-polarised): 48 s on 4 vCPUs (AMD EPYC).", "Together these used 6.3 vCPU-minutes."]}}